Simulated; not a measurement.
{"formula": "BaCaSi2", "space_group": "Pmc2_1", "property": "Bader charges", "method": {"name": "r²SCAN, with Bader's analysis of the density", "program": "our DFT code", "known_error": "In our tests on over 100 crystals, our DFT code's and VASP's mean charges of an element differed by 0.01 e in the median, and by about 0.3 e at most, in perchlorates, where our DFT code's match a calculation with all the electrons."}, "notes": ["Sites are numbered by element in the order of the structure's list, and are given only where an element's atoms differ by 0.05 e or more.", "A Bader charge is not an oxidation state: in a salt it's usually smaller, and in an alloy it also counts how the atoms share the space.", "Our own script averages the atoms' charges, and gives any maximum of the density on a bond between two like atoms of a non-metal or metalloid to those atoms.", "Electrons between the atoms, as in an electride, count as an atom's unless the density has a maximum there."], "caution": "The crystal's structure or ground state is in some doubt; see the notes after the results.", "values": {"mean_charges_e": {"Ba": 1.09, "Ca": 1.34, "Si": -1.21}, "charges_of_unlike_sites_e": {"Si1": -1.25, "Si2": -1.18}, "mean_basin_volumes_Å3": {"Ba": 29.4, "Ca": 16.8, "Si": 33.0}}, "structure": {"cell": {"a": 4.024, "b": 6.29, "c": 8.868}, "sites": [["Ba", "2a", 0, 0.129, 0], ["Ca", "2b", 0.5, 0.3735, 0.3686], ["Si", "2a", 0, 0.3857, 0.6481], ["Si", "2b", 0.5, 0.1765, 0.7037]], "relaxed_in": "r²SCAN", "starting_structure": "a calculated one from the Alexandria database"}, "ground_state": {"method": "r²SCAN", "program": "our DFT code", "energy_above_hull_meV_per_atom": 68, "magnetic_order": "none"}, "notes_on_the_results": {"notes": ["The remaining notes are on the crystal's structure and ground state.", "Another structure of this formula, one from OQMD in space group Amm2, lies 24 meV per atom below the crystal."]}, "run_times": {"this_property": ["Our DFT code, r²SCAN single point with Bader charges (8 atoms, 420 k-points): 18 s on 4 vCPUs (AMD EPYC)."]}}